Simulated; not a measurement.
{"material": "Fm-3m Pt(110) on P6₃/mcm Hf₅Si₃(10-10)", "family": "joints between two conductors", "design": {"substrate": "Hf5Si3", "film": "Pt", "fit": 1}, "method": "One abrupt interface between two stoichiometric slabs in vacuum, at 0 K, with the film strained to the substrate. Indices are on the axes of each space group's standard setting. Each crystal was relaxed beforehand in r²SCAN+rVV10 in VASP. The learned potential PET-MAD ranked its faces and endings, and with D3 chose the arrangement, and but for magnetic metals and some other magnets set the film's thinning and inner displacements and each slab's far face, which DFT holds as they are. r²SCAN+rVV10 in our DFT code (PAW, 480 eV, dipole correction) relaxed up to 6 Å on each side of the interface, and the same atoms of each slab alone, for up to three pairs of endings. The values are those of the pair with the highest work of separation less the cost of its two cuts, which is the potential's less what the bare slabs gain in DFT.", "check_against_measurements": {"summary": "The works were compared with published values for 30 pairs. The 6 pairs of solid elements, whose values rest on estimated surface energies, were 0.27 J/m² off (root mean square), but the 24 of a metal on a carbide, nitride or boride, mostly measured as liquid drops and then raised by 28% (the median by which the solid metals' calculated surface energies exceed their liquids' measured surface tensions), were 1.3 J/m² too high on average, and their differences hardly beat predicting none (1.15 against 1.26 J/m²). The work functions of 41 faces, nearly all of elements, were 0.31 eV off, and 0.11 eV too low on average. Works between other compounds, and the distance, are unchecked. About a fifth of the library was added after this comparison: most of its magnets, ordered alloys and semimetals, every crystal of over 24 atoms, and those with Pr, Nd or a noble gas.", "properties": {"work of separation": {"bar": "missed, with an error in a change of 1.18 J/m², against a bar of 0.45 and 1.44 for predicting no change", "least_change_taken_as_resolved": "1.45 J/m²"}, "contact potential": {"bar": "missed, with an error in a change of 0.41 eV, against a bar of 0.30 and 0.82 for predicting no change", "least_change_taken_as_resolved": "0.45 eV"}}}, "warnings": ["Nothing tests how far the two crystals would react in time, or whether this interface could be grown. Other faces, endings or oxygen contents can give very different values."], "substrate": {"formula": "Hf5Si3", "space_group": "P6_3/mcm", "lattice_lengths_A": [7.846, 7.846, 5.456], "face": "(10-10)", "cells_in_the_ending": 1, "outer_planes_before_relaxing": "Hf₂Si₂, Hf₂ at 1.7 Å, Hf₂ at 2.3 Å, Si₂ at 2.7 Å", "on_the_relaxed_bare_face": "each element's outermost atom lies at a depth of 0.0 Å for Si and 0.1 Å for Hf", "bare_work_function_eV": 3.83}, "film": {"formula": "Pt", "space_group": "Fm-3m", "lattice_lengths_A": [3.935, 3.935, 3.935], "face": "(110)", "cells_in_the_ending": 1, "outer_planes_before_relaxing": "Pt, Pt at 1.4 Å, Pt at 2.8 Å", "note": "The lattice lengths are the unstrained crystal's, and the bare levels the strained film's.", "bare_work_function_eV": 5.47}, "fit": "4 cells of Pt(110) on 1 of Hf₅Si₃(10-10), with [1-10] along [0001], in 42.8 Å² and 68 atoms; the film is strained by −0.3% and −2.0% in the plane and +2.0% along its normal", "values": {"work_of_separation_J_per_m2": 6.14, "shortest_distance_across_A": 2.37, "contact_potential_eV": 1.65}, "standard_errors": {"work_of_separation_J_per_m2": 0.04, "contact_potential_eV": 0.02, "shortest_distance_across_A": 0.01}, "definitions": {"work_of_separation_J_per_m2": "The energy to part the interface into two relaxed slabs, with the film still strained.", "shortest_distance_across_A": "The shortest distance between an atom of the substrate and one of the film.", "contact_potential_eV": "The film's work function less the substrate's, on the bare faces that join.", "standard_errors": "Rough allowances for tied endings, a field in a slab, charge in r²SCAN's bands or a semimetal's gap on the k-mesh. They aren't statistical, and leave out the method's own error."}, "search": ["the learned potential PET-MAD, with D3's dispersion, relaxed 30 placings of 3 pairs of endings, and has a work of separation of 6.17 J/m² for this one", "Hf₅Si₃ ends, before relaxing and in one cell of its face, in Hf₂Si₂, Hf₂ at 1.7 Å, Hf₂ at 2.3 Å, Si₂ at 2.7 Å"], "other_endings": ["in the same DFT with Hf₅Si₃ ending in Hf₂, Hf₂ at 0.5 Å, Si₂ at 0.9 Å, Si₂ at 2.4 Å, which ranks 0.08 J/m² behind: contact potential +1.68 eV and work of separation 6.07 J/m², with a bare work function of 3.79 eV for Hf₅Si₃ and Pt–Si nearest across (its joined cell's furthest atom, of Pt, moved 0.82 Å)", "in the same DFT with Hf₅Si₃ ending in Si₂, Hf₂ at 0.4 Å, Hf₂ at 0.9 Å, Hf₂Si₂ at 2.7 Å, which ranks 0.80 J/m² behind: contact potential +0.96 eV and work of separation 5.28 J/m², with a bare work function of 4.51 eV for Hf₅Si₃ and Pt–Si nearest across (its joined cell's furthest atom, of Pt, moved 0.45 Å)", "another pair of endings ties with the first, in this ranking or in the potential's alone, so its values could have come first"], "bonding": "shortest distance across 2.37 Å (Pt–Si, the film's atom first); contacts within 1.17 times their covalent radii and 0.7 Å of both atoms' shortest: Pt–Si 14.0 per nm² at 2.37–2.68 Å, Pt–Hf 28.0 per nm² at 2.65–2.88 Å", "structure": {"cell_A": [[5.456, 0.0, 0.0], [0.0, 7.846, 0.0], [0.0, 0.0, 38.4]], "symbols": "Hf Hf Hf Hf Si Si Si Si Hf Hf Hf Hf Hf Hf Si Si Hf Hf Hf Hf Si Si Si Si Hf Hf Hf Hf Hf Hf Si Si Pt Pt Pt Pt Pt Pt Pt Pt Pt Pt Pt Pt Pt Pt Pt Pt Pt Pt Pt Pt Pt Pt Pt Pt Pt Pt Pt Pt Pt Pt Pt Pt Pt Pt Pt Pt", "substrate_atoms": 32, "positions_from_the_learned_potential_A": [[4.09, 2.81, 6.99], [1.36, 5.04, 6.99], [0.0, 0.0, 7.44], [2.73, 7.84, 7.43], [1.37, 2.41, 7.64], [4.09, 5.44, 7.63], [4.09, 1.5, 9.33], [1.36, 6.34, 9.33], [5.46, 3.92, 9.62], [2.73, 3.92, 9.62], [1.36, 1.01, 10.21], [4.09, 6.84, 10.21], [4.09, 1.98, 11.93], [1.36, 5.86, 11.93], [4.09, 4.78, 11.93], [1.36, 3.06, 11.93], [4.09, 6.86, 13.64], [1.36, 0.99, 13.64], [5.45, 3.93, 14.17], [2.72, 3.92, 14.17], [1.37, 6.33, 14.58], [4.1, 1.52, 14.58], [4.07, 5.48, 16.03], [1.34, 2.37, 16.03], [0.01, 7.83, 16.51], [2.74, 0.01, 16.5], [1.32, 4.86, 16.94], [4.05, 2.99, 16.95], [4.13, 5.88, 18.74], [1.39, 1.97, 18.74], [4.11, 1.08, 18.69], [1.39, 6.75, 18.7], [2.62, 7.84, 31.41], [3.98, 5.88, 30.19], [5.34, 7.84, 28.69], [3.97, 5.88, 27.27], [2.61, 7.84, 25.88], [3.97, 5.85, 24.43], [2.62, 7.84, 23.06], [3.99, 5.64, 21.44], [2.71, 0.02, 20.29], [2.62, 3.91, 31.41], [3.98, 1.95, 30.19], [5.34, 3.92, 28.69], [3.97, 1.95, 27.27], [2.61, 3.91, 25.88], [3.97, 1.96, 24.45], [2.6, 3.92, 23.0], [3.97, 1.98, 21.69], [1.98, 4.44, 19.57], [5.34, 7.84, 31.41], [1.25, 5.88, 30.19], [2.61, 7.84, 28.69], [1.24, 5.88, 27.27], [5.33, 7.84, 25.88], [1.24, 5.87, 24.45], [5.35, 7.83, 23.06], [1.24, 5.86, 21.69], [5.44, 7.82, 20.28], [5.34, 3.91, 31.41], [1.25, 1.95, 30.19], [2.61, 3.92, 28.69], [1.24, 1.95, 27.27], [5.33, 3.91, 25.88], [1.24, 1.98, 24.43], [5.33, 3.91, 23.0], [1.26, 2.21, 21.44], [4.71, 3.4, 19.57]], "relaxed_positions_A": [[4.09, 2.81, 6.99], [1.36, 5.04, 6.99], [0.0, 0.0, 7.44], [2.73, 7.84, 7.43], [1.37, 2.41, 7.64], [4.09, 5.44, 7.63], [4.09, 1.5, 9.33], [1.36, 6.34, 9.33], [5.46, 3.92, 9.62], [2.73, 3.92, 9.62], [1.36, 1.01, 10.21], [4.09, 6.84, 10.21], [4.09, 1.98, 11.93], [1.36, 5.86, 11.93], [4.09, 4.78, 11.93], [1.36, 3.06, 11.93], [4.09, 6.86, 13.64], [1.36, 0.99, 13.64], [5.44, 3.93, 14.18], [2.71, 3.92, 14.18], [1.37, 6.32, 14.6], [4.1, 1.52, 14.6], [4.05, 5.48, 16.03], [1.32, 2.37, 16.03], [0.0, 7.83, 16.54], [2.73, 0.01, 16.54], [1.3, 4.86, 16.99], [4.03, 2.98, 16.99], [4.1, 5.94, 18.72], [1.37, 1.91, 18.72], [4.12, 1.08, 18.73], [1.39, 6.76, 18.73], [2.66, 7.84, 31.38], [4.02, 5.88, 30.16], [5.38, 7.84, 28.66], [4.02, 5.88, 27.24], [2.65, 7.84, 25.85], [4.02, 5.87, 24.42], [2.67, 7.85, 23.05], [4.04, 5.66, 21.45], [2.72, 0.02, 20.35], [2.66, 3.92, 31.38], [4.02, 1.96, 30.16], [5.38, 3.92, 28.66], [4.02, 1.96, 27.24], [2.65, 3.92, 25.85], [4.02, 1.97, 24.44], [2.66, 3.92, 23.0], [4.03, 2.04, 21.63], [2.09, 4.31, 19.57], [5.39, 7.84, 31.38], [1.29, 5.88, 30.16], [2.65, 7.84, 28.66], [1.29, 5.88, 27.24], [5.38, 7.84, 25.85], [1.29, 5.87, 24.44], [5.4, 7.84, 23.05], [1.3, 5.8, 21.63], [5.44, 7.82, 20.35], [5.39, 3.92, 31.38], [1.29, 1.96, 30.16], [2.65, 3.92, 28.66], [1.29, 1.96, 27.24], [5.38, 3.92, 25.85], [1.29, 1.97, 24.42], [5.39, 3.92, 23.0], [1.31, 2.18, 21.45], [4.82, 3.53, 19.57]], "largest_force_eV_per_A": 0.027}, "run_times": ["structure search with the learned potential PET-MAD and D3 (68 atoms): 196 s on 16 vCPUs (AMD EPYC).", "r²SCAN+rVV10 relaxation of a slab in our DFT code, 7 runs (32 to 68 atoms): 30 to 199 s each on 16 vCPUs (AMD EPYC).", "r²SCAN+rVV10 single point of a slab in our DFT code, 7 runs (32 to 68 atoms): 26 to 193 s each on 16 vCPUs (AMD EPYC, Intel Xeon)."]}